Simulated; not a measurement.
{"formula": "Y3Zn3Ga", "space_group": "Imm2", "property": "magnetic moments under pressure", "method": {"name": "r²SCAN, from cells of slightly less and more volume with the shape and atoms relaxed, at 0 K", "program": "dft", "known_error": "In our tests of r²SCAN on three strongly magnetic metals, the net moment's fall with pressure was within 12% of the measured one in two of them, but three times too small in YFe₂, and in 29 crystals whose d ln m/d ln V was 1 or more, another meta-GGA found no magnetic order in half, and typically differed by a factor of two in the rest."}, "notes": ["The remaining notes are on the crystal's structure and ground state.", "r²SCAN can give a metal moments that are too large, or that the real one lacks, and can choose the wrong order."], "caution": "The crystal's structure or ground state is in some doubt; see the notes after the results.", "values": {"log_moment_slope_with_log_volume": -0.44, "hydrostatic_bulk_modulus_GPa": 66.5}, "structure": {"cell": {"a": 3.736, "b": 4.327, "c": 19.13}, "sites": [["Y", "2a", 0, 0, 0], ["Y", "2a", 0, 0, 0.3815], ["Y", "2b", 0, 0.5, 0.1904], ["Zn", "2a", 0, 0, 0.5523], ["Zn", "2a", 0, 0, 0.8282], ["Zn", "2b", 0, 0.5, 0.757], ["Ga", "2b", 0, 0.5, 0.6261]], "relaxed_in": "r²SCAN", "starting_structure": "a calculated one from the Alexandria database"}, "ground_state": {"method": "r²SCAN", "program": "dft", "energy_above_hull_meV_per_atom": 52, "magnetic_order": "ferromagnetic", "kind_of_order_is_decided_in_this_method": false}, "notes_on_the_results": {"notes": ["With 2% less and more volume (steps of 0.02 in ln V), and the shape and atoms relaxed, in the same magnetic order, the pressure changes by +1.38 and −1.28 GPa, which is a bulk modulus of 66.5 GPa. Each 1% of volume changes a by 0.56%, b by 0.17% and c by 0.27%.", "The integral of the spin density's size, which is 0.18 μB per atom, changes by +0.81% when squeezed and by −0.95% when stretched, so d ln m/d ln V is −0.44. The net moment changes by +0.015 and −0.020 μB per formula unit.", "The remaining notes are on the crystal's structure and ground state.", "The magnetic order is undecided, since the lowest states are too close to rank with confidence."]}, "run_times": {"this_property": ["r²SCAN relaxation in a fixed cell, 6 runs (7 atoms, 560 k-points, spin-polarised): from 31 s (1 step) to 92 s (4 steps) on 16 vCPUs (Intel Xeon), summing to 5.9 min."]}}